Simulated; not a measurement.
{"material": "amorphous Si₀.₇Ti₀.₃O₂ on InP", "family": "amorphous insulators on silicon, germanium and other cubic channels", "design": {"channel": "InP", "host": "Si", "guest": "Ti", "share": 0.3, "nitrogen": 0}, "what": "one periodic stack of amorphous Si₀.₇Ti₀.₃O₂ and InP(001), with two interfaces", "formula": "In48Ti15O112P40Si35", "method": "A stack is periodic, with two abrupt interfaces on InP(001), and has no native oxide, interlayer, hydrogen or fixed charge. Both of the channel's faces end in In. The insulator has just enough extra anions to take the electrons of the faces' cut bonds. The insulator was melted and quenched between the faces by the learned potential PET-MAD, with every mass set to 25 u, under restraints that keep the channel whole, its back bonds free of anions, the anions apart and the film unpolarised. Then r²SCAN relaxed it for up to about eight steps at one k-point, with the channel's inner planes held, and lined up the two sides by the potentials at their atoms. The insulator's edges are medians over 6 cells of the glass alone, which PET-MAD quenched and r²SCAN relaxed. They are from PBE0 with 1/ε∞ of exact exchange, in one snapshot of PET-MAD's zero-point and 300 K vibrations. The channel's edges are HSE06's at r²SCAN's lattice, with the valence edge raised as spin–orbit coupling raises r²SCAN's. The code is our DFT code, but for the channel's lattice and spin–orbit shift and the glass's ε∞, which are VASP's.", "check_against_measurements": {"summary": "This method failed its check, against internal photoemission from one group on 12 channels and photoemission from seven groups on silicon. Between channels, a change in the insulator's conduction edge over the channel's valence edge was 0.68 eV off (root mean square), where 0.5 was allowed and predicting no change gives 0.70. A change of insulator was 0.69 eV off for electrons, against 0.64, and 0.87 for holes, against 0.92. Without silica, both were about twice as far off as predicting no change. Against internal photoemission, the conduction edges of insulators other than silica lay 0.5 eV too low on silicon, on average, and 0.5 eV too high on germanium. Barriers for holes were 0.7 eV too high on average, and Al₂O₃'s and HfO₂'s on silicon 0.9 to 2.3 eV too high. Nine of the alloy channels weren't compared, SiGe among them. The channel's gap, which the barrier for electrons subtracts, is unchecked, as are the density, the permittivity and the bonds.", "properties": {}}, "caveats": ["The potential feels no long-range field, and it sets where the ions near the interface end up, and so the interface's dipole. Melting eight pairs again in r²SCAN moved their mean barriers by up to 0.7 eV, and the standard errors leave that out.", "A stack has a gap if r²SCAN gives it over 0.3 eV at its one k-point. The others are averaged in, and the mean is unsound if they are the majority.", "By our own rule, a cell is partly crystallised if its cations' strongest Bragg peak is over half a perfect crystal's. Glassy ones have 0.15 to 0.4 of it, and some lie between.", "The hybrid's gaps of these glasses can miss those of real films by about 2 eV either way. Silica's is 9.9 eV against a measured 8.9 (Afanas'ev and Stesmans, 2000)."], "this_stack": {"electron_barrier_ev": 2.543, "hole_barrier_ev": 3.34, "r2scan_gap_at_one_k_point_ev": 1.79}, "mean_of_all_stacks": {"electron_barrier_ev": 2.582, "hole_barrier_ev": 3.3, "percent_with_a_gap": 100.0}, "partly_crystallised": false, "strongest_bragg_peak_of_the_cations": 0.338, "mean_atom_of_the_channel_faces": {"bonds_to_insulator_anions": 2.375, "bonds_to_insulator_cations": 0.25, "bonds_along_the_face": 0.0, "share_with_under_four_bonds": 0.125}, "largest_force_left_ev_angstrom": 0.133, "quench_ps": 13.8, "structure_from_learned_potential": {"lattice_angstrom": [[11.81, 0.0, 0.0], [0.0, 11.81, 0.0], [0.0, 0.0, 34.184]], "sites_fractional": [["In", 0.0071, 0.0605, 0.4558], ["In", 0.2656, 0.2757, 0.4188], ["In", 0.9892, 0.5114, 0.4188], ["In", 0.2171, 0.7261, 0.4186], ["In", 0.474, 0.0353, 0.4374], ["In", 0.7731, 0.2712, 0.4348], ["In", 0.4851, 0.4764, 0.4385], ["In", 0.7683, 0.7979, 0.4295], ["P", 0.1222, 0.3857, 0.3813], ["P", 0.3827, 0.1345, 0.3811], ["P", 0.1142, 0.8923, 0.3932], ["P", 0.3845, 0.621, 0.3921], ["P", 0.6296, 0.3829, 0.3901], ["P", 0.8805, 0.1243, 0.394], ["P", 0.6148, 0.8949, 0.3893], ["P", 0.8646, 0.6476, 0.3855], ["In", 0.9959, 0.2441, 0.3455], ["In", 0.249, 0.9973, 0.3462], ["In", 0.0072, 0.762, 0.3449], ["In", 0.2584, 0.5074, 0.3432], ["In", 0.5141, 0.2605, 0.344], ["In", 0.752, 0.0058, 0.347], ["In", 0.5074, 0.7556, 0.3467], ["In", 0.7482, 0.5035, 0.3449], ["P", 0.125, 0.125, 0.3023], ["P", 0.375, 0.375, 0.3023], ["P", 0.125, 0.625, 0.3023], ["P", 0.375, 0.875, 0.3023], ["P", 0.625, 0.125, 0.3023], ["P", 0.875, 0.375, 0.3023], ["P", 0.625, 0.625, 0.3023], ["P", 0.875, 0.875, 0.3023], ["In", 0.0, 0.0, 0.2591], ["In", 0.25, 0.25, 0.2591], ["In", 0.0, 0.5, 0.2591], ["In", 0.25, 0.75, 0.2591], ["In", 0.5, 0.0, 0.2591], ["In", 0.75, 0.25, 0.2591], ["In", 0.5, 0.5, 0.2591], ["In", 0.75, 0.75, 0.2591], ["P", 0.125, 0.375, 0.2159], ["P", 0.375, 0.125, 0.2159], ["P", 0.125, 0.875, 0.2159], ["P", 0.375, 0.625, 0.2159], ["P", 0.625, 0.375, 0.2159], ["P", 0.875, 0.125, 0.2159], ["P", 0.625, 0.875, 0.2159], ["P", 0.875, 0.625, 0.2159], ["In", 0.0, 0.25, 0.1727], ["In", 0.25, 0.0, 0.1727], ["In", 0.0, 0.75, 0.1727], ["In", 0.25, 0.5, 0.1727], ["In", 0.5, 0.25, 0.1727], ["In", 0.75, 0.0, 0.1727], ["In", 0.5, 0.75, 0.1727], ["In", 0.75, 0.5, 0.1727], ["P", 0.125, 0.125, 0.1296], ["P", 0.375, 0.375, 0.1296], ["P", 0.125, 0.625, 0.1296], ["P", 0.375, 0.875, 0.1296], ["P", 0.625, 0.125, 0.1296], ["P", 0.875, 0.375, 0.1296], ["P", 0.625, 0.625, 0.1296], ["P", 0.875, 0.875, 0.1296], ["In", 0.0019, 0.9978, 0.0864], ["In", 0.248, 0.2527, 0.0872], ["In", 0.0088, 0.4943, 0.086], ["In", 0.2543, 0.7443, 0.0862], ["In", 0.507, 0.9931, 0.0866], ["In", 0.7543, 0.2469, 0.0867], ["In", 0.4998, 0.5014, 0.0876], ["In", 0.757, 0.7444, 0.0864], ["P", 0.1291, 0.3691, 0.0404], ["P", 0.3856, 0.1313, 0.0482], ["P", 0.1285, 0.869, 0.0442], ["P", 0.3761, 0.6179, 0.0412], ["P", 0.6291, 0.3792, 0.0471], ["P", 0.8893, 0.1323, 0.044], ["P", 0.6346, 0.8708, 0.0405], ["P", 0.8944, 0.6311, 0.0451], ["In", 0.0163, 0.2394, 0.9926], ["In", 0.2491, 0.0174, 0.0115], ["In", 0.9963, 0.7694, 0.9952], ["In", 0.2604, 0.4826, 0.996], ["In", 0.496, 0.2647, 0.0047], ["In", 0.7564, 0.0167, 0.0033], ["In", 0.5207, 0.7296, 0.002], ["In", 0.7835, 0.477, 0.0106], ["Ti", 0.6813, 0.6564, 0.509], ["O", 0.1422, 0.0204, 0.6486], ["O", 0.3918, 0.6165, 0.7731], ["O", 0.8824, 0.4124, 0.4544], ["O", 0.1532, 0.5726, 0.9591], ["O", 0.8562, 0.3187, 0.7938], ["Si", 0.4133, 0.4804, 0.6682], ["O", 0.8578, 0.8961, 0.9023], ["Si", 0.8182, 0.431, 0.5573], ["O", 0.54, 0.9103, 0.5334], ["O", 0.0847, 0.4057, 0.4806], ["Ti", 0.7242, 0.978, 0.8982], ["Ti", 0.1939, 0.353, 0.7027], ["O", 0.7471, 0.307, 0.6393], ["O", 0.6364, 0.1481, 0.9902], ["O", 0.0939, 0.8365, 0.6869], ["O", 0.5505, 0.6689, 0.8745], ["Si", 0.96, 0.5687, 0.614], ["O", 0.0725, 0.4416, 0.7049], ["Si", 0.1476, 0.8831, 0.6462], ["Ti", 0.8139, 0.305, 0.7407], ["Si", 0.7205, 0.857, 0.7069], ["Si", 0.8763, 0.3502, 0.9278], ["Si", 0.1825, 0.5365, 0.5687], ["Si", 0.5741, 0.8368, 0.5717], ["Si", 0.1148, 0.7709, 0.728], ["O", 0.9153, 0.1457, 0.8427], ["Si", 0.0683, 0.1263, 0.6638], ["O", 0.4811, 0.7135, 0.9469], ["O", 0.6157, 0.0232, 0.4707], ["O", 0.3074, 0.0223, 0.8203], ["O", 0.6625, 0.308, 0.4798], ["Si", 0.5841, 0.1996, 0.86], ["O", 0.1095, 0.2757, 0.8543], ["O", 0.6517, 0.918, 0.7836], ["Si", 0.824, 0.6075, 0.9337], ["O", 0.0981, 0.6928, 0.8836], ["O", 0.9056, 0.8976, 0.4621], ["O", 0.9972, 0.2751, 0.9307], ["O", 0.2483, 0.421, 0.557], ["O", 0.6128, 0.5638, 0.7606], ["O", 0.9367, 0.2165, 0.4788], ["O", 0.6413, 0.7243, 0.5536], ["Ti", 0.6229, 0.3969, 0.518], ["O", 0.6923, 0.5487, 0.6737], ["Si", 0.4821, 0.5244, 0.7577], ["O", 0.0598, 0.8387, 0.764], ["Si", 0.6344, 0.9179, 0.4991], ["O", 0.5122, 0.4032, 0.6483], ["Si", 0.8345, 0.2591, 0.8359], ["O", 0.9506, 0.5782, 0.6609], ["O", 0.6213, 0.1253, 0.8995], ["O", 0.8251, 0.7169, 0.4921], ["O", 0.8709, 0.9088, 0.6027], ["O", 0.468, 0.0397, 0.7646], ["O", 0.8785, 0.8873, 0.8047], ["O", 0.8711, 0.5167, 0.7309], ["O", 0.0806, 0.8443, 0.6071], ["O", 0.266, 0.7533, 0.8135], ["O", 0.9648, 0.8381, 0.5386], ["O", 0.4557, 0.5003, 0.7124], ["O", 0.7694, 0.0715, 0.6418], ["Si", 0.9856, 0.5464, 0.7055], ["Ti", 0.065, 0.577, 0.917], ["Si", 0.231, 0.0978, 0.4851], ["O", 0.2323, 0.8956, 0.8794], ["O", 0.5074, 0.3049, 0.8729], ["O", 0.941, 0.6736, 0.9463], ["Si", 0.886, 0.0537, 0.73], ["O", 0.2899, 0.3315, 0.8993], ["Si", 0.6658, 0.7402, 0.878], ["O", 0.9797, 0.0451, 0.7641], ["O", 0.7605, 0.0687, 0.9431], ["O", 0.8839, 0.3194, 0.8763], ["Si", 0.9441, 0.939, 0.935], ["O", 0.1148, 0.6105, 0.4515], ["O", 0.4748, 0.3666, 0.5303], ["O", 0.741, 0.7317, 0.7247], ["O", 0.892, 0.3731, 0.9794], ["O", 0.2942, 0.4127, 0.6684], ["Si", 0.6634, 0.1859, 0.9432], ["O", 0.1714, 0.1499, 0.4442], ["O", 0.2863, 0.4989, 0.486], ["Ti", 0.4332, 0.3576, 0.9177], ["O", 0.957, 0.0812, 0.6898], ["Si", 0.9616, 0.8202, 0.586], ["O", 0.4444, 0.8262, 0.7693], ["O", 0.1226, 0.0257, 0.5], ["O", 0.2572, 0.3634, 0.7502], ["O", 0.6371, 0.8538, 0.904], ["O", 0.7505, 0.5255, 0.5303], ["O", 0.9925, 0.1917, 0.6304], ["O", 0.1499, 0.2105, 0.6876], ["Si", 0.4115, 0.0982, 0.803], ["O", 0.0855, 0.5245, 0.6023], ["O", 0.5836, 0.544, 0.4859], ["O", 0.374, 0.3675, 0.9744], ["O", 0.8954, 0.2939, 0.697], ["O", 0.27, 0.2132, 0.5098], ["O", 0.8195, 0.9366, 0.7247], ["O", 0.6836, 0.368, 0.7196], ["O", 0.7314, 0.5861, 0.967], ["Ti", 0.1653, 0.0068, 0.9322], ["Si", 0.1542, 0.5267, 0.4879], ["Si", 0.7463, 0.895, 0.8163], ["O", 0.6312, 0.7922, 0.4761], ["O", 0.2721, 0.8285, 0.6417], ["Ti", 0.8524, 0.2025, 0.6536], ["O", 0.0692, 0.8777, 0.9425], ["O", 0.1367, 0.1106, 0.9757], ["O", 0.7515, 0.2901, 0.9333], ["Si", 0.2009, 0.3714, 0.8661], ["O", 0.8909, 0.9115, 0.979], ["O", 0.2664, 0.6386, 0.5822], ["Ti", 0.3302, 0.357, 0.514], ["O", 0.7934, 0.1504, 0.7398], ["O", 0.5409, 0.266, 0.9454], ["Ti", 0.0128, 0.1873, 0.8817], ["O", 0.8654, 0.4807, 0.5978], ["O", 0.6991, 0.2391, 0.8387], ["O", 0.2915, 0.9651, 0.9553], ["O", 0.5115, 0.1102, 0.8347], ["O", 0.8934, 0.4918, 0.9182], ["Si", 0.5368, 0.9217, 0.7581], ["O", 0.466, 0.5053, 0.9171], ["O", 0.3416, 0.0219, 0.4752], ["O", 0.7649, 0.6643, 0.8968], ["O", 0.1261, 0.473, 0.8848], ["O", 0.3352, 0.6673, 0.891], ["O", 0.9288, 0.6896, 0.5945], ["O", 0.1164, 0.5815, 0.529], ["O", 0.3996, 0.6036, 0.6482], ["O", 0.7113, 0.775, 0.8355], ["Ti", 0.3501, 0.7157, 0.617], ["O", 0.7401, 0.8519, 0.6607], ["Si", 0.8703, 0.8453, 0.5049], ["O", 0.591, 0.903, 0.7148], ["Si", 0.0005, 0.9336, 0.7906], ["Si", 0.2021, 0.9982, 0.8487], ["O", 0.9246, 0.3827, 0.5324], ["O", 0.3565, 0.2183, 0.7938], ["O", 0.6491, 0.9206, 0.598], ["Si", 0.4597, 0.639, 0.9085], ["O", 0.2693, 0.4061, 0.8265], ["O", 0.7126, 0.3443, 0.5594], ["Ti", 0.2311, 0.7446, 0.8652], ["Ti", 0.6562, 0.3996, 0.6671], ["Si", 0.3377, 0.7409, 0.773], ["O", 0.3904, 0.3366, 0.4562], ["O", 0.4563, 0.4119, 0.7831], ["O", 0.7614, 0.9207, 0.5191], ["Si", 0.757, 0.9431, 0.6259], ["O", 0.052, 0.6505, 0.7256], ["O", 0.1713, 0.0914, 0.8826], ["O", 0.992, 0.0607, 0.9203], ["O", 0.7308, 0.9993, 0.8465], ["O", 0.4668, 0.7883, 0.5945], ["Ti", 0.7259, 0.5802, 0.7242], ["Si", 0.3342, 0.3517, 0.7892], ["O", 0.0879, 0.9661, 0.8253], ["O", 0.2496, 0.7577, 0.7368], ["Si", 0.9595, 0.3473, 0.4885]]}, "structure_after_r2scan": {"lattice_angstrom": [[11.81, 0.0, 0.0], [0.0, 11.81, 0.0], [0.0, 0.0, 34.184]], "sites_fractional": [["In", 0.9949, 0.0546, 0.455], ["In", 0.257, 0.2696, 0.4191], ["In", 0.9852, 0.511, 0.4186], ["In", 0.2152, 0.7267, 0.4205], ["In", 0.4644, 0.0305, 0.4374], ["In", 0.7662, 0.2707, 0.4338], ["In", 0.4735, 0.4711, 0.4388], ["In", 0.7588, 0.794, 0.4301], ["P", 0.118, 0.3849, 0.3813], ["P", 0.3795, 0.134, 0.3811], ["P", 0.1108, 0.89, 0.3938], ["P", 0.3801, 0.6206, 0.3926], ["P", 0.624, 0.3849, 0.3904], ["P", 0.8735, 0.1223, 0.3936], ["P", 0.6088, 0.8938, 0.3896], ["P", 0.8606, 0.648, 0.3859], ["In", 0.9931, 0.2415, 0.3457], ["In", 0.2462, 0.9946, 0.3467], ["In", 0.006, 0.7601, 0.3453], ["In", 0.2565, 0.5063, 0.3435], ["In", 0.513, 0.2597, 0.3442], ["In", 0.7482, 0.0019, 0.3468], ["In", 0.5046, 0.7531, 0.3467], ["In", 0.7467, 0.5024, 0.3452], ["P", 0.125, 0.125, 0.3023], ["P", 0.375, 0.375, 0.3023], ["P", 0.125, 0.625, 0.3023], ["P", 0.375, 0.875, 0.3023], ["P", 0.625, 0.125, 0.3023], ["P", 0.875, 0.375, 0.3023], ["P", 0.625, 0.625, 0.3023], ["P", 0.875, 0.875, 0.3023], ["In", 0.0, 0.0, 0.2591], ["In", 0.25, 0.25, 0.2591], ["In", 0.0, 0.5, 0.2591], ["In", 0.25, 0.75, 0.2591], ["In", 0.5, 0.0, 0.2591], ["In", 0.75, 0.25, 0.2591], ["In", 0.5, 0.5, 0.2591], ["In", 0.75, 0.75, 0.2591], ["P", 0.125, 0.375, 0.2159], ["P", 0.375, 0.125, 0.2159], ["P", 0.125, 0.875, 0.2159], ["P", 0.375, 0.625, 0.2159], ["P", 0.625, 0.375, 0.2159], ["P", 0.875, 0.125, 0.2159], ["P", 0.625, 0.875, 0.2159], ["P", 0.875, 0.625, 0.2159], ["In", 0.0, 0.25, 0.1727], ["In", 0.25, 0.0, 0.1727], ["In", 0.0, 0.75, 0.1727], ["In", 0.25, 0.5, 0.1727], ["In", 0.5, 0.25, 0.1727], ["In", 0.75, 0.0, 0.1727], ["In", 0.5, 0.75, 0.1727], ["In", 0.75, 0.5, 0.1727], ["P", 0.125, 0.125, 0.1296], ["P", 0.375, 0.375, 0.1296], ["P", 0.125, 0.625, 0.1296], ["P", 0.375, 0.875, 0.1296], ["P", 0.625, 0.125, 0.1296], ["P", 0.875, 0.375, 0.1296], ["P", 0.625, 0.625, 0.1296], ["P", 0.875, 0.875, 0.1296], ["In", 0.0025, 0.9959, 0.086], ["In", 0.2465, 0.2526, 0.0869], ["In", 0.0083, 0.4936, 0.0859], ["In", 0.2524, 0.7458, 0.0862], ["In", 0.505, 0.9932, 0.0866], ["In", 0.754, 0.2458, 0.0865], ["In", 0.4982, 0.502, 0.0877], ["In", 0.756, 0.7441, 0.0862], ["P", 0.1224, 0.3642, 0.0397], ["P", 0.3792, 0.1266, 0.0477], ["P", 0.1232, 0.8635, 0.0429], ["P", 0.3701, 0.6146, 0.0412], ["P", 0.6235, 0.3754, 0.0473], ["P", 0.8852, 0.1272, 0.0436], ["P", 0.628, 0.8657, 0.0404], ["P", 0.89, 0.6259, 0.0443], ["In", 0.008, 0.2331, 0.9918], ["In", 0.243, 0.0126, 0.0102], ["In", 0.9915, 0.7576, 0.9937], ["In", 0.2531, 0.4803, 0.9958], ["In", 0.4897, 0.2607, 0.0053], ["In", 0.7496, 0.0104, 0.004], ["In", 0.5152, 0.723, 0.0019], ["In", 0.7773, 0.4718, 0.0105], ["Ti", 0.6692, 0.6455, 0.5085], ["O", 0.1234, 0.003, 0.65], ["O", 0.3781, 0.5994, 0.773], ["O", 0.8771, 0.4103, 0.4535], ["O", 0.138, 0.5699, 0.9601], ["O", 0.8336, 0.2999, 0.7934], ["Si", 0.3931, 0.4607, 0.6696], ["O", 0.8425, 0.8826, 0.9029], ["Si", 0.8096, 0.42, 0.5561], ["O", 0.5214, 0.892, 0.5332], ["O", 0.0802, 0.3995, 0.4796], ["Ti", 0.7074, 0.9617, 0.8988], ["Ti", 0.1722, 0.3352, 0.7043], ["O", 0.7281, 0.2903, 0.6384], ["O", 0.6284, 0.1417, 0.9913], ["O", 0.0765, 0.8168, 0.6876], ["O", 0.5335, 0.651, 0.8746], ["Si", 0.946, 0.5552, 0.6136], ["O", 0.0485, 0.4212, 0.7046], ["Si", 0.1312, 0.8658, 0.6474], ["Ti", 0.7855, 0.2771, 0.7413], ["Si", 0.6985, 0.8404, 0.706], ["Si", 0.8598, 0.3376, 0.9276], ["Si", 0.1704, 0.5243, 0.5687], ["Si", 0.5582, 0.8204, 0.5717], ["Si", 0.0971, 0.7511, 0.7287], ["O", 0.8939, 0.1291, 0.8426], ["Si", 0.0489, 0.1088, 0.6649], ["O", 0.4692, 0.6905, 0.948], ["O", 0.6008, 0.0119, 0.4724], ["O", 0.287, 0.0025, 0.8194], ["O", 0.6507, 0.3021, 0.478], ["Si", 0.5635, 0.1815, 0.8606], ["O", 0.0887, 0.2612, 0.8541], ["O", 0.6327, 0.9032, 0.783], ["Si", 0.8096, 0.595, 0.9326], ["O", 0.0814, 0.6763, 0.8821], ["O", 0.8917, 0.8933, 0.4633], ["O", 0.9811, 0.2635, 0.9295], ["O", 0.236, 0.4092, 0.5563], ["O", 0.5969, 0.537, 0.7616], ["O", 0.928, 0.2133, 0.4775], ["O", 0.6274, 0.7097, 0.5537], ["Ti", 0.613, 0.3872, 0.5173], ["O", 0.6698, 0.5239, 0.675], ["Si", 0.4647, 0.5027, 0.7588], ["O", 0.0411, 0.8179, 0.7646], ["Si", 0.6182, 0.9041, 0.4998], ["O", 0.4893, 0.3826, 0.6486], ["Si", 0.8129, 0.2418, 0.8358], ["O", 0.9353, 0.5645, 0.6605], ["O", 0.6046, 0.1096, 0.8999], ["O", 0.8136, 0.7085, 0.4917], ["O", 0.8556, 0.8936, 0.6044], ["O", 0.4488, 0.0252, 0.7648], ["O", 0.8581, 0.8683, 0.8046], ["O", 0.85, 0.5029, 0.7298], ["O", 0.0656, 0.8276, 0.6079], ["O", 0.253, 0.7372, 0.8135], ["O", 0.9499, 0.8292, 0.5395], ["O", 0.438, 0.4764, 0.7136], ["O", 0.7492, 0.054, 0.6429], ["Si", 0.966, 0.5296, 0.7052], ["Ti", 0.0511, 0.5652, 0.9175], ["Si", 0.2194, 0.0892, 0.4838], ["O", 0.2147, 0.8799, 0.8793], ["O", 0.487, 0.2871, 0.8731], ["O", 0.9265, 0.6608, 0.945], ["Si", 0.8669, 0.0307, 0.7299], ["O", 0.2695, 0.3051, 0.9011], ["Si", 0.6481, 0.7232, 0.8778], ["O", 0.9608, 0.024, 0.7639], ["O", 0.7437, 0.0543, 0.9432], ["O", 0.8635, 0.303, 0.8757], ["Si", 0.9301, 0.9261, 0.9353], ["O", 0.1132, 0.6048, 0.4514], ["O", 0.4658, 0.3567, 0.5308], ["O", 0.7119, 0.7149, 0.7243], ["O", 0.8783, 0.3617, 0.9787], ["O", 0.2721, 0.3956, 0.6699], ["Si", 0.6484, 0.1724, 0.9435], ["O", 0.1604, 0.1434, 0.4431], ["O", 0.2826, 0.4921, 0.4865], ["Ti", 0.4135, 0.3394, 0.9182], ["O", 0.9376, 0.0626, 0.6903], ["Si", 0.9462, 0.8066, 0.5866], ["O", 0.4265, 0.8104, 0.7678], ["O", 0.1098, 0.0201, 0.4993], ["O", 0.234, 0.3494, 0.7522], ["O", 0.6216, 0.836, 0.9045], ["O", 0.7411, 0.5152, 0.5298], ["O", 0.9736, 0.1755, 0.6316], ["O", 0.1293, 0.1923, 0.6897], ["Si", 0.3906, 0.0808, 0.8034], ["O", 0.0716, 0.512, 0.6016], ["O", 0.5722, 0.5346, 0.4862], ["O", 0.3633, 0.3596, 0.975], ["O", 0.8715, 0.2718, 0.6987], ["O", 0.262, 0.2035, 0.5082], ["O", 0.8031, 0.9128, 0.7236], ["O", 0.6551, 0.3347, 0.7195], ["O", 0.7183, 0.5768, 0.9666], ["Ti", 0.1517, 0.9967, 0.9318], ["Si", 0.1502, 0.5198, 0.4877], ["Si", 0.7258, 0.8784, 0.8162], ["O", 0.618, 0.78, 0.4758], ["O", 0.2567, 0.8126, 0.6432], ["Ti", 0.8317, 0.1855, 0.6536], ["O", 0.0562, 0.8654, 0.942], ["O", 0.1254, 0.1017, 0.9748], ["O", 0.7355, 0.277, 0.9332], ["Si", 0.1829, 0.3518, 0.8681], ["O", 0.8797, 0.8995, 0.9794], ["O", 0.2548, 0.6247, 0.5835], ["Ti", 0.322, 0.3472, 0.5138], ["O", 0.77, 0.1229, 0.7405], ["O", 0.5241, 0.2496, 0.9454], ["Ti", 0.992, 0.1726, 0.8814], ["O", 0.8527, 0.4655, 0.5977], ["O", 0.6776, 0.221, 0.8384], ["O", 0.2796, 0.9571, 0.9538], ["O", 0.4894, 0.0921, 0.8356], ["O", 0.8759, 0.4778, 0.9174], ["Si", 0.5178, 0.9078, 0.7576], ["O", 0.4412, 0.4878, 0.9145], ["O", 0.3269, 0.0099, 0.4728], ["O", 0.7503, 0.649, 0.8952], ["O", 0.1131, 0.4551, 0.8879], ["O", 0.3186, 0.6589, 0.8931], ["O", 0.9132, 0.6753, 0.5938], ["O", 0.1092, 0.5731, 0.5287], ["O", 0.3818, 0.5862, 0.6508], ["O", 0.6886, 0.7585, 0.8347], ["Ti", 0.3365, 0.7, 0.6191], ["O", 0.7173, 0.8332, 0.6598], ["Si", 0.8564, 0.8367, 0.5055], ["O", 0.5715, 0.892, 0.714], ["Si", 0.9809, 0.9132, 0.7909], ["Si", 0.1824, 0.9804, 0.8484], ["O", 0.9188, 0.3786, 0.5313], ["O", 0.333, 0.2, 0.7945], ["O", 0.6336, 0.9072, 0.5968], ["Si", 0.443, 0.6226, 0.9087], ["O", 0.2519, 0.3886, 0.8289], ["O", 0.7067, 0.3304, 0.557], ["Ti", 0.2151, 0.7296, 0.8651], ["Ti", 0.6333, 0.3756, 0.6679], ["Si", 0.3222, 0.723, 0.7728], ["O", 0.3824, 0.3291, 0.4564], ["O", 0.4353, 0.3922, 0.7846], ["O", 0.7448, 0.9073, 0.5199], ["Si", 0.7389, 0.9263, 0.626], ["O", 0.0342, 0.6308, 0.7261], ["O", 0.1527, 0.0761, 0.8814], ["O", 0.9756, 0.0483, 0.9206], ["O", 0.7115, 0.9817, 0.8468], ["O", 0.4535, 0.7713, 0.596], ["Ti", 0.7052, 0.5637, 0.7244], ["Si", 0.3126, 0.3339, 0.7909], ["O", 0.0674, 0.9462, 0.8257], ["O", 0.2318, 0.7364, 0.7371], ["Si", 0.9537, 0.3433, 0.4873]]}, "definitions": "The barrier for holes is the channel's valence edge less the insulator's, and that for electrons is the insulator's conduction edge less the channel's. By our own rule, the glass's valence edge passes over one filled level for every 20 anions, which in oxides usually puts it 0.2 to 0.7 eV under the highest, and with nitrogen can put it further. Its conduction edge passes over up to as many empty levels that are spread over fewer than ten atoms.", "run_times": ["r²SCAN and HSE06 on the channel's crystal in our DFT code (8 atoms): 28 s on 16 vCPUs (AMD EPYC).", "melt, quench and vibrations of the glass with PET-MAD, 6 runs (111 atoms): 951 to 2,157 s each on 4 vCPUs (AMD EPYC, Intel Xeon).", "r²SCAN relaxation of the glass in our DFT code, 6 runs (111 atoms): 108 to 285 s each on 16 vCPUs (AMD EPYC).", "levels of the glass in our DFT code, once with HSE06 and twice with dielectric-dependent PBE0, 6 runs (111 atoms): 272 to 908 s each on 16 vCPUs (AMD EPYC, Intel Xeon).", "melt and quench of the insulator on the channel with PET-MAD, 10 runs (250 atoms): 1,313 to 2,666 s each on 16 vCPUs (AMD EPYC).", "r²SCAN relaxation of the stack in our DFT code, 10 runs (250 atoms): 185 to 471 s each on 16 vCPUs (AMD EPYC, Intel Xeon)."]}